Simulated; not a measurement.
{"formula": "CeMgCu2", "space_group": "P6_3/mmc", "property": "Bader charges", "method": {"name": "r²SCAN, with Bader's analysis of the density", "program": "our DFT code", "known_error": "In our tests on over 100 crystals, our DFT code's and VASP's mean charges of an element differed by 0.01 e in the median, and by about 0.3 e at most, in perchlorates, where our DFT code's match a calculation with all the electrons."}, "notes": ["A Bader charge is not an oxidation state: in a salt it's usually smaller, and in an alloy it also counts how the atoms share the space.", "Our own script averages the atoms' charges, and gives any maximum of the density on a bond between two like atoms of a non-metal or metalloid to those atoms.", "Electrons between the atoms, as in an electride, count as an atom's unless the density has a maximum there.", "The remaining notes are on the crystal's structure and ground state.", "r²SCAN leaves the 4f electron of trivalent Ce at the Fermi level, which can make an insulator a metal. A partly filled 4f shell has several states in r²SCAN, and a calculation can end in one that is up to 0.1 eV per atom above the lowest.", "r²SCAN can give a metal moments that are too large, or that the real one lacks, and can choose the wrong order."], "caution": "The crystal's structure or ground state is in some doubt; see the notes after the results.", "structure": {"cell": {"a": 4.613, "c": 8.568}, "sites": [["Ce", "2c", "1/3", "2/3", 0.25], ["Mg", "2a", 0, 0, 0], ["Cu", "4f", "1/3", "2/3", 0.5842]], "relaxed_in": "r²SCAN", "starting_structure": "a calculated one from the Materials Project"}, "values": {"mean_charges_e": {"Ce": 1.24, "Mg": 1.37, "Cu": -1.3}, "mean_basin_volumes_Å3": {"Ce": 22.6, "Mg": 8.4, "Cu": 24.0}}, "ground_state": {"method": "r²SCAN", "program": "our DFT code", "energy_above_hull_meV_per_atom": 19, "magnetic_order": "ferrimagnetic"}, "notes_on_the_results": {"notes": ["The remaining notes are on the crystal's structure and ground state.", "Learned potentials relaxed some other structures of this formula and put them higher, and DFT didn't calculate them, so one may still be lower.", "A distortion to a lower symmetry shifts atoms by up to 0.01 Å, which is averaged out in the structure that is given."]}, "run_times": {"this_property": ["Our DFT code, r²SCAN single point with Bader charges (16 atoms, 405 k-points, spin-polarised): 10 min on 32 vCPUs (AMD EPYC)."]}}